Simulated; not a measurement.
{"formula": "CsGdCdSe3", "space_group": "Cmcm", "property": "electronic permittivity and Born charges", "method": {"name": "HSE06 perturbation theory, with the ions held, on the structure from r²SCAN+rVV10, in its magnetic order and averaged over that order's domains", "program": "dft", "known_error": "In our tests of HSE06 on 15 magnetic insulators, beside four in which it gave no value or didn't finish, the electronic permittivity was typically 6% from the measured one, and no crystal's mean error was much over 10%, except in two compounds of Eu, whose values were 20 and 51% too high."}, "notes": ["The indices and the reflectance, at normal incidence, hold well below the gap and above the vibrations, and the polarisability is by Clausius and Mossotti's relation. A single permittivity is a mean over directions, and the single index and the reflectance follow from the mean electronic permittivity. The principal indices are listed lowest first, and the birefringence is their spread.", "Tensors have x along a and y in the plane of a and b, and a Born tensor is that of the atom at its site's listed position, with a row for each direction of the field. An element's sites are numbered in the structure's order.", "The structure's stability wasn't tested in HSE06.", "The remaining notes are on the crystal's structure and ground state.", "The gap in r²SCAN+rVV10 is typically 20 to 30% too narrow, by our tests.", "r²SCAN+rVV10 can choose the wrong magnetic order, or give one to a crystal that really has none."], "caution": "Some of these results are doubtful; see the notes after them.", "values": {"electronic_permittivity": 5.01, "refractive_index": 2.24, "principal_refractive_indices": [2.036, 2.322, 2.342], "birefringence": 0.306, "reflectance_below_the_gap": 0.146, "electronic_polarisability_Å3_per_formula_unit": 25.7, "electronic_permittivity_tensor": [[5.39, 0, 0], [0, 4.14, 0], [0, 0, 5.48]], "born_charges_e": [{"site": "Cs", "mean": 1.44, "tensor": [[1.13, 0, 0], [0, 1.87, 0], [0, 0, 1.32]]}, {"site": "Gd", "mean": 3.52, "tensor": [[4.5, 0, 0], [0, 1.82, 0.27], [0, 0.35, 4.25]]}, {"site": "Cd", "mean": 1.59, "tensor": [[1.9, 0, 0], [0, 0.9, 0], [0, 0, 1.97]]}, {"site": "Se1", "mean": -2.24, "tensor": [[-2.25, 0, 0], [0, -1.26, 0], [0, 0, -3.22]]}, {"site": "Se2", "mean": -2.15, "tensor": [[-2.64, 0, 0], [0, -1.67, 0.07], [0, 0.21, -2.16]]}]}, "structure": {"cell": {"a": 4.281, "b": 15.797, "c": 11.156}, "sites": [["Cs", "4c", 0, 0.2571, 0.25], ["Gd", "4a", 0, 0, 0], ["Cd", "4c", 0, 0.5423, 0.25], ["Se", "4c", 0, 0.9403, 0.25], ["Se", "8f", 0, 0.3782, 0.5463]], "relaxed_in": "r²SCAN+rVV10", "starting_structure": "a measured one from the Crystallography Open Database"}, "ground_state": {"method": "r²SCAN+rVV10", "program": "dft", "energy_above_hull_meV_per_atom": 0, "magnetic_order": "antiferromagnetic"}, "notes_on_the_results": {"notes": ["Those differ slightly, which adds to the error of any difference between the runs, and can by itself fail a check.", "The field's k-mesh was a little too coarse. So HSE06's response is corrected by half of the change that PBEsol shows from that mesh to a converged one, since HSE06's electronic permittivity changed by about that share in our tests. Uncorrected, the mean electronic permittivity is 4.90."]}, "run_times": {"this_property": ["HSE06 single point (24 atoms, 8 k-points, spin-polarised): 61 s on 16 vCPUs (Intel Xeon).", "HSE06 DFPT permittivity and Born charges with their ground state (24 atoms, 8 k-points, spin-polarised): 47 min on 32 vCPUs (AMD EPYC).", "PBEsol single point (24 atoms, 12 k-points, spin-polarised): 27 s on 4 vCPUs (AMD EPYC).", "PBEsol single point (24 atoms, 60 k-points, spin-polarised): 26 s on 16 vCPUs (AMD EPYC).", "PBEsol single point with band energies, 2 runs (24 atoms, 60 k-points, spin-polarised): 62 s (bands at 51 k-points) and 63 s (bands at 30 k-points) on 16 vCPUs (AMD EPYC).", "PBEsol DFPT permittivity and Born charges with their ground state (24 atoms, 8 k-points, spin-polarised): 6.9 min on 16 vCPUs (AMD EPYC).", "PBEsol DFPT permittivity and Born charges with their ground state (24 atoms, 36 k-points, further k-points of its own for the field's response, spin-polarised): 4.8 min on 16 vCPUs (AMD EPYC).", "Together these used 29 vCPU-hours."]}}